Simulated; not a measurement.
{"material": "amorphous Al₈₁Ta₇Hf₆La₆ oxide", "nominal_atomic_percent": {"Al": 31.15, "Hf": 2.31, "La": 2.31, "O": 61.54, "Ta": 2.69}, "how_its_cells_were_made": "The learned potential PET-MAD-S 1.6 cooled 6 melts of about 100 atoms (starting temperature 3000 to 3500 K) at 66 to 77 K/ps, with its pressure corrected to DFT's, to 45% of their starting temperature, and then to 300 K in a few ps. VASP, in r²SCAN+rVV10 without spin, then relaxed each glass's atoms and volume at 0 K. Springs kept the hot anions from pairing. So fast a quench leaves more disorder than a real glass has, and the composition may really crystallise or unmix.", "cells": 6, "density": {"method": "The volume that VASP's r²SCAN+rVV10 gave after the learned potential's quench.", "known_error": "It was 4% from the measured density (root mean square) in 45 oxide glasses and dense films.", "g_per_cm3": 4.46}, "thermal_conductivity": {"method": "Calculated by the harmonic theory of Allen and Feldman, in r²SCAN+rVV10 without spin, by our plane-wave PAW DFT code. That relaxed each cell's atoms again at its volume, to 0.003 eV/Å, and found its force constants by perturbation theory, at 500 eV and Γ. They were interpolated to 4×4×4 wavevectors, with the long-ranged forces of the Born charges. A mode's diffusivity sums its couplings to the others by the heat flux, and we gave that sum's delta function a Gaussian's standard deviation of 1.4 to 1.5 meV, which is four spacings of the lower half of the modes. The modes have Bose–Einstein statistics, and the structure is frozen at every temperature. Anharmonicity, the long free paths of sound waves, any electrons' heat and a film's interfaces are left out.", "known_error": "It usually reads low, and it failed its check on films. For about 55 bulk oxide glasses at room temperature, it gave a median 0.8 of the measured value, and 0.65 to 1.1 for eight in ten. About a quarter of those were measured as diffusivities, which we multiplied by our own heat capacities. For 19 oxide and nitride films the median was 0.8 too, but that range was 0.5 to 1.6, and it predicted the changes between one laboratory's films no better than assuming none. In–Zn and In–Ga–Zn oxides read 0.45 to 0.75, and no oxide of Hf or Zr could be checked. Other temperatures are nearly unchecked, and the cold values can be much lower still, as Si₃N₄'s was at 100 K.", "numerical_tests": "In tests on three to fourteen oxide cells each, other k-points, a higher cutoff or HSE06 moved the value at 300 K by under 2%. Twice the atoms moved Al₂O₃'s by 2%, and SiO₂'s by −1 ± 8%. VASP's force constants, with our own sum, agreed within 3% in two cells.", "at_300_k_w_per_m_k": 1.14, "its_standard_error_over_the_cells": 0.01, "by_cell_at_300_k_w_per_m_k": {"1": 1.16, "2": 1.14, "3": 1.17, "4": 1.13, "5": 1.1, "6": 1.13}, "thermal_diffusivity_at_300_k_mm2_per_s": 0.467, "by_temperature_w_per_m_k": {"100 K": 0.436, "150 K": 0.687, "200 K": 0.884, "250 K": 1.03, "300 K": 1.14, "400 K": 1.28, "500 K": 1.36, "600 K": 1.41}}, "minimum_thermal_conductivity": {"method": "Cahill and Pohl's formula, for comparison, with the speeds of sound from Voigt's averages of VASP's r²SCAN+rVV10 elastic constants. For those a learned potential proposed how the ions follow a strain.", "known_error": "For about 75 oxides and nitrides, the value at 300 K was a median 1.0 times the measured one, and 0.7 to 1.6 for eight in ten. Such cells' Young's moduli average about a fifth under the measured ones, so the speeds are probably a tenth low.", "longitudinal_and_transverse_speeds_km_per_s": [6.59, 3.63], "at_300_k_w_per_m_k": 1.2, "at_high_temperature_w_per_m_k": 1.5}, "thermodynamics": {"method": "Our harmonic sums over the same r²SCAN+rVV10 modes of our DFT code, at constant volume.", "known_error": "They weren't checked against measurements. They leave out anharmonicity, expansion, the glass transition and the configurational entropy.", "heat_capacity_j_per_g_k": {"100 K": 0.176, "150 K": 0.295, "200 K": 0.398, "250 K": 0.481, "300 K": 0.547, "400 K": 0.637, "500 K": 0.691, "600 K": 0.725}, "vibrational_entropy_at_300_k_j_per_k_and_mole_of_atoms": 14.9, "zero_point_energy_mev_per_atom": 85.6}, "vibrations": {"method": "Our sums over the same harmonic r²SCAN+rVV10 modes and Allen–Feldman diffusivities of our DFT code, with the cells pooled. A participation ratio is 1 where all atoms share a mode's energy equally.", "known_error": "They weren't checked against measurements. In four cells of various glasses, VASP's wavenumbers agreed within about 5 cm⁻¹ (root mean square). So small a cell describes the lowest band poorly, and overstates a localised mode's participation ratio.", "columns": ["per cent of the modes", "their mean diffusivity in mm²/s", "per cent of the conductivity at 300 K", "their mean participation ratio at Γ", "per cent of the infrared intensity at Γ, by the Born charges of every cell"], "by_wavenumber_per_cm": {"0 to 100": [4.7, 0.713, 10.6, 0.12, 0.9], "100 to 200": [11.9, 0.515, 18.7, 0.35, 3.2], "200 to 300": [14.7, 0.531, 22.1, 0.48, 6.4], "300 to 400": [14.4, 0.516, 19.0, 0.48, 11.5], "400 to 500": [12.5, 0.445, 12.3, 0.44, 11.8], "500 to 600": [11.3, 0.368, 7.8, 0.38, 17.3], "600 to 700": [10.1, 0.283, 4.3, 0.33, 18.5], "700 to 800": [9.2, 0.248, 2.8, 0.26, 16.7], "800 to 900": [7.6, 0.269, 1.9, 0.22, 10.5], "900 to 1000": [3.4, 0.191, 0.5, 0.11, 2.8], "1000 to 1100": [0.2, 0.081, 0.0, 0.03, 0.5]}}, "dielectric_response": {"method": "Perturbation theory in r²SCAN+rVV10 by our DFT code, on a shifted 2×2×2 mesh, with the ions' part from the harmonic modes at Γ. One soft mode can dominate that part in a cell, so these are medians over every cell.", "known_error": "These weren't themselves checked against measurements. In 356 oxide cells both constants were a median 2% above those of a method in VASP, whose static constant erred by about 25% against measured oxides. That one was 1.6 to 1.8 times too high for five of nine films with much La or Zr, and only 0.4 to 0.6 of the four highest measured constants, those of Nb₂O₅, SrTa₂O₆, LaLuO₃ and a bismuth borate.", "electronic_dielectric_constant": 3.17, "static_dielectric_constant": 12.1, "mean_born_charges_e": {"Al": 2.84, "Hf": 4.51, "La": 4.03, "O": -1.98, "Ta": 5.17}}, "run_times": ["r²SCAN+rVV10 relaxation, perturbation theory with a field and Allen–Feldman sums in our DFT code, 6 runs (99 to 101 atoms): 348 to 424 s each on 16 vCPUs (AMD EPYC)."]}